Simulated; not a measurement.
{"series": "Ions by the loss of I from CClₙI2, in the gas", "what_changes": "the number of Cl ligands, n", "about": "These values are gathered from the members' own records, and the series may have further members that aren't given here. A pair of members is compared in the methods that have both. The methods disagree on it if two put it in opposite orders, each by more than any stated margin, and it's otherwise too close to tell if one is within that margin. Signs are counted likewise. A percentage is null where the mean size is within the margin. Agreement between methods doesn't show that they're right.", "quantities": [{"quantity": "the threshold at 0 K of dissociative attachment, with the electron on what is lost, in eV", "methods_and_checks": ["A threshold is the least energy that an electron has to bring for the parts at rest, with no barrier or resonance calculated, and a negative one means that the step gives out energy. Single points in PySCF, in a triple-zeta basis with diffuse functions (quadruple zeta for CCSD(T)), on ωB97X-D3(BJ) structures, with a shared spin–orbit shift and, unless the value is vertical, zero-point energy. A member may never have been made. Each ion has the lowest form that any start reached. Other isomers weren't searched for, and may lie lower. Thresholds of attachment aren't checked against measurements."], "members": [{"member": "e⁻ + CI2 → CI + I⁻", "ωB97M-V": -0.93, "PBE0-D3(BJ)": -0.81, "r²SCAN-D4": -0.86, "B2GP-PLYP-D3(BJ)": -0.83, "CCSD(T)": -0.9}, {"member": "e⁻ + CClI2 → CClI + I⁻", "ωB97M-V": -1.21, "PBE0-D3(BJ)": -0.97, "r²SCAN-D4": -1.1, "B2GP-PLYP-D3(BJ)": -1.04, "CCSD(T)": -1.25}, {"member": "e⁻ + CCl2I2 → CCl2I + I⁻", "ωB97M-V": -1.38, "PBE0-D3(BJ)": -1.46, "r²SCAN-D4": -1.62, "B2GP-PLYP-D3(BJ)": -1.29, "CCSD(T)": -1.33}], "agreement": {"margin": 0.05, "all methods": {"on_each_member's_sign": {"agree": 3, "disagree": 0}, "on_each_pair's_order": {"agree": 3, "disagree": 0}}, "PBE0-D3(BJ) against ωB97M-V": {"on_each_member's_sign": {"agree": 3, "disagree": 0}, "on_each_pair's_order": {"agree": 3, "disagree": 0}, "mean_difference": 0.0933, "mean_absolute_difference_as_percent_of_the_mean_size": 12.5, "mean_absolute_difference_in_changes_between_members_as_percent_of_their_mean_size": 71.1}, "r²SCAN-D4 against ωB97M-V": {"on_each_member's_sign": {"agree": 3, "disagree": 0}, "on_each_pair's_order": {"agree": 3, "disagree": 0}, "mean_difference": -0.02, "mean_absolute_difference_as_percent_of_the_mean_size": 11.9, "mean_absolute_difference_in_changes_between_members_as_percent_of_their_mean_size": 77.8}, "B2GP-PLYP-D3(BJ) against ωB97M-V": {"on_each_member's_sign": {"agree": 3, "disagree": 0}, "on_each_pair's_order": {"agree": 3, "disagree": 0}, "mean_difference": 0.12, "mean_absolute_difference_as_percent_of_the_mean_size": 10.2, "mean_absolute_difference_in_changes_between_members_as_percent_of_their_mean_size": 17.8}, "CCSD(T) against ωB97M-V": {"on_each_member's_sign": {"agree": 3, "disagree": 0}, "on_each_pair's_order": {"agree": 3, "disagree": 0}, "mean_difference": 0.0133, "mean_absolute_difference_as_percent_of_the_mean_size": 3.4, "mean_absolute_difference_in_changes_between_members_as_percent_of_their_mean_size": 20.0}}}, {"quantity": "the threshold at 0 K of dissociative ionisation, in eV", "methods_and_checks": ["A threshold is the least energy that an electron has to bring for the parts at rest, with no barrier or resonance calculated, and a negative one means that the step gives out energy. Single points in PySCF, in a triple-zeta basis with diffuse functions (quadruple zeta for CCSD(T)), on ωB97X-D3(BJ) structures, with a shared spin–orbit shift and, unless the value is vertical, zero-point energy. A member may never have been made. Each ion has the lowest form that any start reached. Other isomers weren't searched for, and may lie lower. The check that follows covers only the members that are marked as within it. On 16 measured thresholds of dissociative ionisation (of halomethanes, three hydrides and three carbonyls), ωB97M-V is off by a mean of 0.25 eV (2.1%), which passes the limit of 3% that was set beforehand, as do its trends."], "members": [{"member": "e⁻ + CI2 → CI⁺ + I + 2 e⁻", "note": "It's within the check.", "ωB97M-V": 10.54, "PBE0-D3(BJ)": 10.88, "r²SCAN-D4": 10.86, "B2GP-PLYP-D3(BJ)": 10.55, "CCSD(T)": 10.42}, {"member": "e⁻ + CClI2 → CClI⁺ + I + 2 e⁻", "ωB97M-V": 10.3, "PBE0-D3(BJ)": 10.41, "r²SCAN-D4": 10.26, "B2GP-PLYP-D3(BJ)": 10.31, "CCSD(T)": 10.3}, {"member": "e⁻ + CCl2I2 → CCl2I⁺ + I + 2 e⁻", "note": "It's within the check.", "ωB97M-V": 9.33, "PBE0-D3(BJ)": 9.34, "r²SCAN-D4": 9.18, "B2GP-PLYP-D3(BJ)": 9.37, "CCSD(T)": 9.42}], "agreement": {"margin": 0.05, "all methods": {"on_each_member's_sign": {"agree": 3, "disagree": 0}, "on_each_pair's_order": {"agree": 3, "disagree": 0}}, "PBE0-D3(BJ) against ωB97M-V": {"on_each_member's_sign": {"agree": 3, "disagree": 0}, "on_each_pair's_order": {"agree": 3, "disagree": 0}, "mean_difference": 0.153, "mean_absolute_difference_as_percent_of_the_mean_size": 1.5, "mean_absolute_difference_in_changes_between_members_as_percent_of_their_mean_size": 27.3}, "r²SCAN-D4 against ωB97M-V": {"on_each_member's_sign": {"agree": 3, "disagree": 0}, "on_each_pair's_order": {"agree": 3, "disagree": 0}, "mean_difference": 0.0433, "mean_absolute_difference_as_percent_of_the_mean_size": 1.7, "mean_absolute_difference_in_changes_between_members_as_percent_of_their_mean_size": 38.8}, "B2GP-PLYP-D3(BJ) against ωB97M-V": {"on_each_member's_sign": {"agree": 3, "disagree": 0}, "on_each_pair's_order": {"agree": 3, "disagree": 0}, "mean_difference": 0.02, "mean_absolute_difference_as_percent_of_the_mean_size": 0.2, "mean_absolute_difference_in_changes_between_members_as_percent_of_their_mean_size": 2.5}, "CCSD(T) against ωB97M-V": {"on_each_member's_sign": {"agree": 3, "disagree": 0}, "on_each_pair's_order": {"agree": 3, "disagree": 0}, "mean_difference": -0.01, "mean_absolute_difference_as_percent_of_the_mean_size": 0.7, "mean_absolute_difference_in_changes_between_members_as_percent_of_their_mean_size": 17.4}}}, {"quantity": "the threshold at 0 K of dissociative attachment, with the electron on what remains, in eV", "methods_and_checks": ["A threshold is the least energy that an electron has to bring for the parts at rest, with no barrier or resonance calculated, and a negative one means that the step gives out energy. Single points in PySCF, in a triple-zeta basis with diffuse functions (quadruple zeta for CCSD(T)), on ωB97X-D3(BJ) structures, with a shared spin–orbit shift and, unless the value is vertical, zero-point energy. A member may never have been made. Each ion has the lowest form that any start reached. Other isomers weren't searched for, and may lie lower. Thresholds of attachment aren't checked against measurements."], "members": [{"member": "e⁻ + CI2 → CI⁻ + I", "ωB97M-V": 0.24, "PBE0-D3(BJ)": 0.35, "r²SCAN-D4": 0.27, "B2GP-PLYP-D3(BJ)": 0.37, "CCSD(T)": 0.35}, {"member": "e⁻ + CClI2 → CClI⁻ + I", "ωB97M-V": -0.21, "PBE0-D3(BJ)": -0.05, "r²SCAN-D4": -0.22, "B2GP-PLYP-D3(BJ)": -0.1, "CCSD(T)": -0.24}, {"member": "e⁻ + CCl2I2 → CCl2I⁻ + I", "ωB97M-V": -0.6, "PBE0-D3(BJ)": -0.51, "r²SCAN-D4": -0.73, "B2GP-PLYP-D3(BJ)": -0.48, "CCSD(T)": -0.63}], "agreement": {"margin": 0.05, "all methods": {"on_each_member's_sign": {"agree": 2, "disagree": 0, "too_close_to_tell": 1}, "on_each_pair's_order": {"agree": 3, "disagree": 0}}, "PBE0-D3(BJ) against ωB97M-V": {"on_each_member's_sign": {"agree": 2, "disagree": 0, "too_close_to_tell": 1}, "on_each_pair's_order": {"agree": 3, "disagree": 0}, "mean_difference": 0.12, "mean_absolute_difference_as_percent_of_the_mean_size": 34.3, "mean_absolute_difference_in_changes_between_members_as_percent_of_their_mean_size": 8.3}, "r²SCAN-D4 against ωB97M-V": {"on_each_member's_sign": {"agree": 3, "disagree": 0}, "on_each_pair's_order": {"agree": 3, "disagree": 0}, "mean_difference": -0.0367, "mean_absolute_difference_as_percent_of_the_mean_size": 16.2, "mean_absolute_difference_in_changes_between_members_as_percent_of_their_mean_size": 19.0}, "B2GP-PLYP-D3(BJ) against ωB97M-V": {"on_each_member's_sign": {"agree": 3, "disagree": 0}, "on_each_pair's_order": {"agree": 3, "disagree": 0}, "mean_difference": 0.12, "mean_absolute_difference_as_percent_of_the_mean_size": 34.3, "mean_absolute_difference_in_changes_between_members_as_percent_of_their_mean_size": 2.4}, "CCSD(T) against ωB97M-V": {"on_each_member's_sign": {"agree": 3, "disagree": 0}, "on_each_pair's_order": {"agree": 3, "disagree": 0}, "mean_difference": 0.0167, "mean_absolute_difference_as_percent_of_the_mean_size": 16.2, "mean_absolute_difference_in_changes_between_members_as_percent_of_their_mean_size": 16.7}}}]}